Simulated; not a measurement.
{"series": "Ions by the loss of hfac from InMeₙ(hfac), in the gas", "what_changes": "the number of Me ligands, n", "about": "These values are gathered from the members' own records, and the series may have further members that aren't given here. A pair of members is compared in the methods that have both. The methods disagree on it if two put it in opposite orders, each by more than any stated margin, and it's otherwise too close to tell if one is within that margin. Signs are counted likewise. A percentage is null where the mean size is within the margin. Agreement between methods doesn't show that they're right.", "quantities": [{"quantity": "the threshold at 0 K of dissociative attachment, with the electron on what is lost, in eV", "methods_and_checks": ["A threshold is the least energy that an electron has to bring for the parts at rest, with no barrier or resonance calculated, and a negative one means that the step gives out energy. Single points in PySCF, in a triple-zeta basis with diffuse functions (quadruple zeta for CCSD(T)), on ωB97X-D3(BJ) structures, with a shared spin–orbit shift and, unless the value is vertical, zero-point energy. A member may never have been made. Each ion has the lowest form that any start reached. Other isomers weren't searched for, and may lie lower. Thresholds of attachment aren't checked against measurements."], "members": [{"member": "e⁻ + In(hfac) → In + hfac⁻", "ωB97M-V": 0.23, "PBE0-D3(BJ)": 0.21, "r²SCAN-D4": 0.25, "B2GP-PLYP-D3(BJ)": 0.33}, {"member": "e⁻ + InMe(hfac) → InMe + hfac⁻", "ωB97M-V": -1.3, "PBE0-D3(BJ)": -1.26, "r²SCAN-D4": -1.11, "B2GP-PLYP-D3(BJ)": -1.29}, {"member": "e⁻ + InMe2(hfac) → InMe2 + hfac⁻", "ωB97M-V": 0.44, "PBE0-D3(BJ)": 0.35, "r²SCAN-D4": 0.35, "B2GP-PLYP-D3(BJ)": 0.47}], "agreement": {"margin": 0.05, "all methods": {"on_each_member's_sign": {"agree": 3, "disagree": 0}, "on_each_pair's_order": {"agree": 3, "disagree": 0}}, "PBE0-D3(BJ) against ωB97M-V": {"on_each_member's_sign": {"agree": 3, "disagree": 0}, "on_each_pair's_order": {"agree": 3, "disagree": 0}, "mean_difference": -0.0233, "mean_absolute_difference_as_percent_of_the_mean_size": 7.6, "mean_absolute_difference_in_changes_between_members_as_percent_of_their_mean_size": 7.5}, "r²SCAN-D4 against ωB97M-V": {"on_each_member's_sign": {"agree": 3, "disagree": 0}, "on_each_pair's_order": {"agree": 3, "disagree": 0}, "mean_difference": 0.04, "mean_absolute_difference_as_percent_of_the_mean_size": 15.2, "mean_absolute_difference_in_changes_between_members_as_percent_of_their_mean_size": 16.1}, "B2GP-PLYP-D3(BJ) against ωB97M-V": {"on_each_member's_sign": {"agree": 3, "disagree": 0}, "on_each_pair's_order": {"agree": 3, "disagree": 0}, "mean_difference": 0.0467, "mean_absolute_difference_as_percent_of_the_mean_size": 7.1, "mean_absolute_difference_in_changes_between_members_as_percent_of_their_mean_size": 5.2}}}, {"quantity": "the threshold at 0 K of dissociative ionisation, in eV", "methods_and_checks": ["A threshold is the least energy that an electron has to bring for the parts at rest, with no barrier or resonance calculated, and a negative one means that the step gives out energy. Single points in PySCF, in a triple-zeta basis with diffuse functions (quadruple zeta for CCSD(T)), on ωB97X-D3(BJ) structures, with a shared spin–orbit shift and, unless the value is vertical, zero-point energy. A member may never have been made. Each ion has the lowest form that any start reached. Other isomers weren't searched for, and may lie lower. The check that follows covers only the members that are marked as within it. On 16 measured thresholds of dissociative ionisation (of halomethanes, three hydrides and three carbonyls), ωB97M-V is off by a mean of 0.25 eV (2.1%), which passes the limit of 3% that was set beforehand, as do its trends."], "members": [{"member": "e⁻ + In(hfac) → In⁺ + hfac + 2 e⁻", "ωB97M-V": 10.0, "PBE0-D3(BJ)": 10.02, "r²SCAN-D4": 10.18, "B2GP-PLYP-D3(BJ)": 10.23}, {"member": "e⁻ + InMe(hfac) → InMe⁺ + hfac + 2 e⁻", "ωB97M-V": 10.11, "PBE0-D3(BJ)": 10.02, "r²SCAN-D4": 10.16, "B2GP-PLYP-D3(BJ)": 10.2}, {"member": "e⁻ + InMe2(hfac) → InMe2⁺ + hfac + 2 e⁻", "ωB97M-V": 10.26, "PBE0-D3(BJ)": 10.15, "r²SCAN-D4": 10.27, "B2GP-PLYP-D3(BJ)": 10.43}], "agreement": {"margin": 0.05, "all methods": {"on_each_member's_sign": {"agree": 3, "disagree": 0}, "on_each_pair's_order": {"agree": 2, "disagree": 0, "too_close_to_tell": 1}}, "PBE0-D3(BJ) against ωB97M-V": {"on_each_member's_sign": {"agree": 3, "disagree": 0}, "on_each_pair's_order": {"agree": 2, "disagree": 0, "too_close_to_tell": 1}, "mean_difference": -0.06, "mean_absolute_difference_as_percent_of_the_mean_size": 0.7, "mean_absolute_difference_in_changes_between_members_as_percent_of_their_mean_size": 50.0}, "r²SCAN-D4 against ωB97M-V": {"on_each_member's_sign": {"agree": 3, "disagree": 0}, "on_each_pair's_order": {"agree": 2, "disagree": 0, "too_close_to_tell": 1}, "mean_difference": 0.08, "mean_absolute_difference_as_percent_of_the_mean_size": 0.8, "mean_absolute_difference_in_changes_between_members_as_percent_of_their_mean_size": 65.4}, "B2GP-PLYP-D3(BJ) against ωB97M-V": {"on_each_member's_sign": {"agree": 3, "disagree": 0}, "on_each_pair's_order": {"agree": 2, "disagree": 0, "too_close_to_tell": 1}, "mean_difference": 0.163, "mean_absolute_difference_as_percent_of_the_mean_size": 1.6, "mean_absolute_difference_in_changes_between_members_as_percent_of_their_mean_size": 53.8}}}, {"quantity": "the threshold at 0 K of dissociative attachment, with the electron on what remains, in eV", "methods_and_checks": ["A threshold is the least energy that an electron has to bring for the parts at rest, with no barrier or resonance calculated, and a negative one means that the step gives out energy. Single points in PySCF, in a triple-zeta basis with diffuse functions (quadruple zeta for CCSD(T)), on ωB97X-D3(BJ) structures, with a shared spin–orbit shift and, unless the value is vertical, zero-point energy. A member may never have been made. Each ion has the lowest form that any start reached. Other isomers weren't searched for, and may lie lower. Thresholds of attachment aren't checked against measurements."], "members": [{"member": "e⁻ + In(hfac) → In⁻ + hfac", "note": "One determinant may give only part of the spin–orbit lowering of the free In⁻, so thresholds that produce it may be too high.", "ωB97M-V": 3.99, "PBE0-D3(BJ)": 3.82, "r²SCAN-D4": 3.82, "B2GP-PLYP-D3(BJ)": 4.27}, {"member": "e⁻ + InMe(hfac) → InMe⁻ + hfac", "ωB97M-V": 2.6, "PBE0-D3(BJ)": 2.51, "r²SCAN-D4": 2.61, "B2GP-PLYP-D3(BJ)": 2.77}, {"member": "e⁻ + InMe2(hfac) → InMe2⁻ + hfac", "ωB97M-V": 3.21, "PBE0-D3(BJ)": 3.18, "r²SCAN-D4": 3.2, "B2GP-PLYP-D3(BJ)": 3.41}], "agreement": {"margin": 0.05, "all methods": {"on_each_member's_sign": {"agree": 3, "disagree": 0}, "on_each_pair's_order": {"agree": 3, "disagree": 0}}, "PBE0-D3(BJ) against ωB97M-V": {"on_each_member's_sign": {"agree": 3, "disagree": 0}, "on_each_pair's_order": {"agree": 3, "disagree": 0}, "mean_difference": -0.0967, "mean_absolute_difference_as_percent_of_the_mean_size": 3.0, "mean_absolute_difference_in_changes_between_members_as_percent_of_their_mean_size": 10.1}, "r²SCAN-D4 against ωB97M-V": {"on_each_member's_sign": {"agree": 3, "disagree": 0}, "on_each_pair's_order": {"agree": 3, "disagree": 0}, "mean_difference": -0.0567, "mean_absolute_difference_as_percent_of_the_mean_size": 1.9, "mean_absolute_difference_in_changes_between_members_as_percent_of_their_mean_size": 12.9}, "B2GP-PLYP-D3(BJ) against ωB97M-V": {"on_each_member's_sign": {"agree": 3, "disagree": 0}, "on_each_pair's_order": {"agree": 3, "disagree": 0}, "mean_difference": 0.217, "mean_absolute_difference_as_percent_of_the_mean_size": 6.6, "mean_absolute_difference_in_changes_between_members_as_percent_of_their_mean_size": 7.9}}}]}